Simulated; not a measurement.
{"formula": "NaCaInBr6", "space_group": "P-31c", "property": "spin–orbit splittings at the band edges", "method": {"name": "r²SCAN with spin–orbit coupling", "program": "dft", "known_error": "In our tests on 11 semiconductors with no atom heavier than tellurium, r²SCAN's split-off energies were typically 5% under the measured ones (in Carrier and Wei, arXiv:cond-mat/0403409), while its gaps are usually too narrow, and its spin splittings have had only one test against measurement (Sakano et al., arXiv:1205.3005)."}, "notes": ["The bands, and so the gap, were made self-consistent with spin–orbit coupling, with no atom moved.", "The crystal has an inversion, which with time reversal keeps every level twofold, so no band's spins are split.", "The remaining notes are on the crystal's structure and ground state.", "The gap of a halide in r²SCAN+rVV10 is typically 25 to 35% too narrow, by our tests."], "structure": {"cell": {"a": 7.073, "c": 12.761}, "sites": [["Na", "2b", 0, 0, 0], ["Ca", "2c", "1/3", "2/3", 0.25], ["In", "2d", "2/3", "1/3", 0.25], ["Br", "12i", 0.0202, 0.3607, 0.6272]], "relaxed_in": "r²SCAN+rVV10", "starting_structure": "a calculated one from the Alexandria database"}, "values": {"r²SCAN_gap_without_the_coupling_eV": 3.13, "r²SCAN_gap_with_the_coupling_eV": 3.05, "valence_top_at": "Γ", "conduction_bottom_at": "Γ", "valence_spin_splitting_meV": 0, "valence_spin_splitting_coefficient_α_eV_Å": 0, "conduction_spin_splitting_meV": 0, "conduction_spin_splitting_coefficient_α_eV_Å": 0}, "ground_state": {"method": "r²SCAN+rVV10", "program": "dft", "energy_above_hull_meV_per_atom": 14, "magnetic_order": "none"}, "notes_on_the_results": {"notes": ["Without the coupling, neither edge is a threefold level that lies clear of the other bands, so no split-off energy is given."]}, "run_times": {"this_property": ["r²SCAN single point, 2 runs (18 atoms): 14 s (32 k-points) and 16 s (75 k-points) on 4 vCPUs (Intel Xeon).", "r²SCAN single point with band energies (18 atoms, 32 k-points, bands at 24 k-points): 11 s on 16 vCPUs (Intel Xeon).", "r²SCAN single point with band energies (18 atoms, 32 k-points, bands at 4 k-points): 15 s on 4 vCPUs (Intel Xeon).", "r²SCAN+SOC single point with band energies (18 atoms, 32 k-points, with a search for the band edges over many further k-points): 23 s on 16 vCPUs (Intel Xeon).", "Together these used 12 vCPU-minutes."]}}